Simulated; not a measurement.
{"formula": "BaAlNbO5", "space_group": "C2/c", "property": "point defect", "of": {"defect": "Ba vacancy"}, "method": {"name": "HSE06 supercell at one k-point, with the atoms held where r²SCAN left them after a search in PBEsol, and corrected for its size", "program": "VASP 6.6.1, with our DFT code for the band gap and the permittivities, and pydefect 0.10.1 for the correction", "known_error": "This sort of defect wasn't checked systematically, but donors' levels deeper than 0.1 eV were 0.3 eV from measured ones on average, and anion vacancies' 0.5 eV; it binds localised holes less deeply than our study in r²SCAN, by up to 2 eV in the widest gaps."}, "notes": ["Charges from +2 to −2 were calculated, in a supercell of 80 atoms whose images lie 10.6 Å apart. There, at one mean-value k-point, away from Γ, VASP relaxed 41 defect structures with PBEsol, and then, with r²SCAN, the best at each charge that the defect held. A relaxation stops, often at its first step in the second functional, once it is predicted to gain under 4 meV more in the first or 8 meV in the second, and that gain is counted. One that runs out of steps may have up to 50 meV left. The size correction (after Kumagai and Oba) uses a static permittivity of 13 to 146 by axis.", "Only the nearest neighbours are listed, so longer bonds may be left out.", "In such a compound of Nb, HSE06's gap may be too wide as well as too narrow, and the levels' depths err with it.", "The remaining notes are on the crystal's structure and ground state.", "In a wide-gap oxide of Ti, V, Nb, Ta, Mo or W, the gap in r²SCAN is typically 0 to 15% below the measured edge of absorption, by our tests."], "caution": "Some of these results are doubtful; see the notes after them.", "structure": {"cell": {"a": 7.042, "b": 9.358, "c": 7.524, "beta": 114.39}, "sites": [["Ba", "4e", 0, 0.3321, 0.25], ["Al", "4e", 0, 0.6898, 0.25], ["Nb", "4a", 0, 0, 0], ["O", "4e", 0, 0.0556, 0.25], ["O", "8f", 0.0856, 0.1989, 0.605], ["O", "8f", 0.204, 0.4281, 0.8987]], "relaxed_in": "r²SCAN", "starting_structure": "a guess, made by putting other elements into a known structure and scaling its cell"}, "values": {"host_band_gap_eV": 4.48, "stable_charges": null, "transition_levels": [{"charges": "+1/-2", "above_valence_band_eV": null, "below_conduction_band_eV": null}]}, "ground_state": {"method": "r²SCAN", "program": "our DFT code", "energy_above_hull_meV_per_atom": 56, "magnetic_order": "none"}, "notes_on_the_results": {"notes": ["VASP then ran HSE06 on five of the defect's structures and on the perfect cell, with the atoms held. Those are the states that were stable in r²SCAN or might become so, and the hybrid hasn't tested any other charge. The valence-band top is the perfect cell's highest level, moved by r²SCAN's step from its k-point to the true top, and the gap of 4.5 eV is HSE06's by our DFT code.", "The study in r²SCAN has these doubts. The closed shell at a charge of 0 came out unstable beside a stable open one, from whose structure it wasn't started. So a lower form or spin of it may have been missed, and its energy and levels aren't settled. By this method a hole also traps itself in the perfect crystal, by 0.91 eV, so no more than the rest of its depth binds it to the defect. The hybrid ran only on its structures, so a level beside a charge of 0 isn't settled here either.", "As the Fermi level rises through the gap, the defect's charge seems to go from +1 to −2. (+1/−2) isn't settled, and came out 1.49 eV above the valence-band top and 2.99 eV below the conduction-band bottom. It takes more than one electron at once (negative U), and there the charge 0 lies 0.58 eV higher and −1 lies 0.34 eV higher.", "Counting from the valence-band top, the study from r²SCAN's energies, in the same gap, has (+1/−1) at 1.29 eV; (−1/−2) at 1.53 eV. That study's energy at a charge of −1 isn't plain r²SCAN's, whose self-interaction tends to spread a carrier. The trapped hole's energy is taken from its orbital, as calculated in the same structure without that carrier. Not all of that study's levels are settled.", "At a charge of −2, its 7 nearest O (at first 2.59 to 2.78 Å away) move by up to 0.1 Å outwards and 0.1 Å inwards. At a charge of +1, with one unpaired electron and 97% of the atoms' spin on two O, one O atom nearby moves 1.5 Å, and then has 1 O at 1.37 Å.", "At a charge of +1, HSE06 leaves a force of 1.4 eV/Å, net of any in the perfect cell, on an atom, so that state might gain up to some tenths of an eV by relaxing. With self-interaction taken out, the study in r²SCAN traps a hole 1.53 eV from the valence-band top, at a charge of −1. Methods can differ by half an eV or more on such a carrier, even on one structure.", "At a charge of +2 at least one starting structure didn't settle, or rearranged the whole cell, and is left out. At a charge of 0 or above, the vacancy's holes can bond the anions around it in many ways. So further starting structures brought those anions together, or moved one towards the empty site. The most promising new structures, if any, were also relaxed in r²SCAN, and count where it finds them clearly lower. A still lower one isn't ruled out."]}, "run_times": {"this_property": ["Our DFT code, r²SCAN single point (16 atoms, 45 k-points): 12 s on 4 vCPUs (Intel Xeon).", "Our DFT code, HSE06 single point with band energies (16 atoms, 24 k-points, bands at 5 k-points): 64 s on 16 vCPUs (Intel Xeon).", "Our DFT code, r²SCAN single point with band energies (16 atoms, 84 k-points, bands at 4 k-points): 24 s on 4 vCPUs (Intel Xeon).", "Our DFT code, r²SCAN DFPT Γ-point phonons, permittivity and Born charges with their ground state (16 atoms, 45 k-points, further k-points of its own for the field's response): 67 s on 16 vCPUs (Intel Xeon).", "Our DFT code, r²SCAN DFPT Γ-point phonons with their ground state (16 atoms, 160 k-points): 63 s on 16 vCPUs (Intel Xeon).", "pydefect, finite-size charge corrections, 46 runs: 2 to 8 s each on 4 vCPUs, summing to 2.3 min.", "Its runs, timed or not, include those on the perfect crystal, and the semilocal search for the defect's structures."]}}